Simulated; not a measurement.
{"formula": "Ba4MnRuO8", "space_group": "Cmmm", "property": "core-level binding energy in X-ray photoemission", "of": {"line": "Ba 3d5/2"}, "method": {"name": "r²SCAN+U (U = 1.7 eV on Mn) without the valence electrons' spin–orbit coupling, with a core electron taken out of one atom in a supercell of 112 atoms, and the valence electrons relaxed (ΔSCF)", "program": "dft", "known_error": "We have set no line with a U against a measurement. Without one, r²SCAN's own energies in crystals with a gap were usually too high, by up to 1.3 eV for a 1s line and 3.8 for others."}, "notes": ["The spins were started in the crystal's antiferromagnetic order.", "Counted from the valence band's top, an energy tells as much of that top as of the atom's charge, and a spectrum that is counted from the Fermi level would lie higher.", "The sites of Ba are numbered as the structure lists them, and a value without a site is the mean over its atoms.", "The energies are the calculation's own, with no measured line to set their scale. In the supercell, the DFT code's search for a lower state of the electrons was off. Satellites, vibrations and surfaces are left out.", "The remaining notes are on the crystal's structure and ground state.", "r²SCAN+U can choose the wrong magnetic order, or give one to a crystal that really has none."], "caution": "The crystal's structure or ground state is in some doubt; see the notes after the results.", "values": {"binding_energy_from_the_valence_band_top_eV": 777.64, "binding_energy_from_the_valence_band_top_by_site_eV": {"Ba1": 777.66, "Ba2": 777.63}, "counted_from": "the valence band's top"}, "structure": {"cell": {"a": 5.75, "b": 13.087, "c": 5.748}, "sites": [["Ba", "4i", 0, 0.3557, 0], ["Ba", "4j", 0, 0.1425, 0.5], ["Mn", "2a", 0, 0, 0], ["Ru", "2c", 0.5, 0, 0.5], ["O", "4i", 0, 0.1476, 0], ["O", "4j", 0, 0.3477, 0.5], ["O", "8o", 0.2593, 0, 0.2587]], "relaxed_in": "r²SCAN+U (U = 1.7 eV on Mn)", "starting_structure": "a guess, made by putting other elements into another crystal's structure, and relaxing or resizing it with learned potentials"}, "ground_state": {"method": "r²SCAN+U", "program": "dft", "energy_above_hull_meV_per_atom": 0, "magnetic_order": "antiferromagnetic", "kind_of_order_is_decided_in_this_method": false}, "notes_on_the_results": {"notes": ["The same calculation in plain r²SCAN gives a mean of 778.10 eV.", "The hole leaves the supercell charged. The DFT code adds 0.28 eV for its periodic images, with the electrons' permittivity of 5.6 to 6.2 that it gives in PBEsol+U.", "The remaining notes are on the crystal's structure and ground state.", "The magnetic order is undecided, since the lowest states are too close to rank with confidence.", "The crystal has moments on Ru, which has no U, and in our tests on such compounds the gap in r²SCAN+U was typically a third of HSE06's.", "The ground state leaves out spin–orbit coupling, which is strong on Ru, and can change or remove the moments, and with them the order and any gap."]}, "run_times": {"this_property": ["r²SCAN+U single point (28 atoms, 24 k-points, spin-polarised): 22 s on 4 vCPUs (Intel Xeon).", "PBEsol+U DFPT permittivity and Born charges with their ground state (28 atoms, 72 k-points, further k-points of its own for the field's response, spin-polarised): 2.4 min on 16 vCPUs (Intel Xeon).", "pydefect, image-charge correction: 1 s on 4 vCPUs (Intel Xeon).", "r²SCAN+U ΔSCF core-level binding energy from a ground state and a core-hole run, 2 runs (112 atoms, 6 k-points, spin-polarised): 9.0 to 11 min each on 16 vCPUs (AMD EPYC).", "r²SCAN single point (28 atoms, 24 k-points, spin-polarised): 87 s on 4 vCPUs (Intel Xeon).", "r²SCAN ΔSCF core-level binding energy from a ground state and a core-hole run, 2 runs (112 atoms, 6 k-points, spin-polarised): 14 to 16 min each on 16 vCPUs (AMD EPYC).", "Together these used 14 vCPU-hours."]}}